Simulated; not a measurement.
{"formula": "Cu2HfTeSe2", "space_group": "C2/m", "property": "Bader charges", "method": {"name": "r²SCAN, with Bader's analysis of the density", "program": "our DFT code", "known_error": "In our tests on over 100 crystals, our DFT code's and VASP's mean charges of an element differed by 0.01 e in the median, and by about 0.3 e at most, in perchlorates, where our DFT code's match a calculation with all the electrons."}, "notes": ["Sites are numbered by element in the order of the structure's list, and are given only where an element's atoms differ by 0.05 e or more.", "A Bader charge is not an oxidation state: in a salt it's usually smaller, and in an alloy it also counts how the atoms share the space.", "Our own script averages the atoms' charges, and gives any maximum of the density on a bond between two like atoms of a non-metal or metalloid to those atoms.", "The values leave out spin–orbit coupling.", "The remaining notes are on the crystal's structure and ground state.", "r²SCAN puts Cu's and Ag's filled d levels too high, so such a compound's gap is typically 0.6 to 1.1 eV too narrow, and can close."], "structure": {"cell": {"a": 19.753, "b": 3.922, "c": 6.958, "beta": 98.68}, "sites": [["Cu", "4i", 0.0498, 0, 0.1477], ["Cu", "4i", 0.2887, 0, 0.5572], ["Hf", "4i", 0.3477, 0, 0.9534], ["Te", "4i", 0.0805, 0, 0.7994], ["Se", "4i", 0.2462, 0, 0.2147], ["Se", "4i", 0.4102, 0, 0.6604]], "relaxed_in": "r²SCAN", "starting_structure": "a calculated one from the Open Quantum Materials Database"}, "values": {"mean_charges_e": {"Cu": 0.27, "Hf": 1.9, "Te": -0.68, "Se": -0.88}, "charges_of_unlike_sites_e": {"Cu1": 0.22, "Cu2": 0.33, "Se1": -1.0, "Se2": -0.76}, "mean_basin_volumes_Å3": {"Cu": 14.3, "Hf": 13.9, "Te": 35.9, "Se": 27.4}}, "ground_state": {"method": "r²SCAN", "program": "our DFT code", "energy_above_hull_meV_per_atom": 81, "magnetic_order": "none"}, "run_times": {"this_property": ["Our DFT code, r²SCAN single point with Bader charges (12 atoms, 150 k-points): 62 s on 4 vCPUs (Intel Xeon)."]}}